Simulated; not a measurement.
{"formula": "Cu2CoGeS4", "space_group": "I-42m", "property": "magnetic ground state among collinear orders", "method": {"name": "r²SCAN", "program": "dft", "known_error": "On insulators without a U in our tests, it told rightly whether a magnet has a net moment or is an antiferromagnet in 124 of 135, missed measured ordered moments by 0.4 μB on average, and gave an order to 9 of 22 that really have none."}, "notes": ["The moments are spins alone, and a site's is that within a sphere whose radius is about 0.4 of its atom's shortest bond."], "caution": "Some of these results are doubtful; see the notes after them.", "values": {"magnetic_order": "antiferromagnetic", "kind_of_order_is_decided_in_this_method": true, "net_moment_μB_per_formula_unit": 0.0, "site_moments_μB": {"Cu": [0.04, -0.04], "Co": [2.25, -2.25], "S": [0.04, -0.04]}, "list_of_orders": [{"order": "the ground state's order (spins opposed in half of the Co–Co pairs at 5.25 Å and half at 6.44 Å)", "energy_meV_per_magnetic_atom": -31}, {"order": "spins opposed in none of the Co–Co pairs at 5.25 Å and all at 6.44 Å", "energy_meV_per_magnetic_atom": -12.7}, {"order": "spins opposed in all of the Co–Co pairs at 5.25 Å and half at 6.44 Å", "energy_meV_per_magnetic_atom": -11.6}, {"order": "parallel spins", "energy_meV_per_magnetic_atom": 0}]}, "structure": {"cell": {"a": 5.249, "c": 10.532}, "sites": [["Cu", "4d", 0, 0.5, 0.25], ["Co", "2a", 0, 0, 0], ["Ge", "2b", 0, 0, 0.5], ["S", "8i", 0.2475, 0.2475, 0.3745]], "relaxed_in": "r²SCAN", "starting_structure": "a measured one from the Crystallography Open Database"}, "ground_state": {"method": "r²SCAN", "program": "dft", "energy_above_hull_meV_per_atom": 0}, "notes_on_the_results": {"notes": ["By their coarse meshes of k-points, the list's energies can be several meV off.", "Spins are opposed in half of the Co–Co pairs at 5.25 Å and in half at 6.44 Å. The spins form alternating (101) layers, 4.7 Å apart.", "This is the lowest state found from five collinear starts. The list's distances and energies, per Co, are from rougher runs with fewer k-points, on the structure relaxed from parallel spins. With the full k-points, and relaxed only where that promised a gain, this state lies 28 meV per Co below parallel spins. The list leaves out the state without moments, which lies at +1446.", "Without a U, the gap in r²SCAN of a compound with moments on an open d shell can be several times too narrow."]}}